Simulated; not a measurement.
{"formula": "Ti4Ir2Zn3", "space_group": "C2/m", "property": "orbital make-up of the electronic states", "method": {"name": "r²SCAN, with Löwdin's projections of the states", "program": "our DFT code", "known_error": "In our tests on 61 crystals, our DFT code and VASP agreed within 0.05 eV on a centre and 1 point on a share nine times in ten, but another choice of orbitals often changes a share by 10 to 60% of itself, and typically moves a centre by 0.1 eV, or by 0.3 for an early metal's d and 0.7 for a metal's p."}, "notes": ["Our DFT code projects the states on free atoms' orbitals, made orthogonal by Löwdin's method, and our own script averages over energy, so counts and shares are approximate.", "A shell's centre is the mean energy of the middle 80% of its filled states, over all its element's atoms, and its marks are the means around their 10% and 90% points. Its count includes its share of the bonds, so a formally empty shell has one too.", "In our tests against measurement (in arXiv:1505.05245 and arXiv:2007.11150), r²SCAN put the d states of Zn and Cd 1.6 to 3.2 eV too high.", "Energies are from the Fermi level, and states are counted down to −12 eV, or −17 for Ti 3d and Zn 3d. A shell may have gaps between its marks, so its centre is a mean and needn't be a level. Weight in a distant band can pull a mark far out, and the centre too.", "Densities of states are of both spins, and are converged to about 5%, except beside narrow peaks and in dips. Those at the Fermi level are averaged over about 0.1 eV, so beside a steep edge they take in its tail.", "The rest of the states lies in shells that aren't named, such as most elements' outer s, or in no orbital, as between the atoms. Most metals' empty p shells aren't projected on, so their neighbours' counts and shares take in part of that weight.", "These states are calculated without spin–orbit coupling, which would split Ir 5d."], "structure": {"cell": {"a": 7.438, "b": 4.31, "c": 8.704, "beta": 90.77}, "sites": [["Ti", "4i", 0.0023, 0, 0.6721], ["Ti", "4i", 0.3348, 0, 0.1158], ["Ir", "4i", 0.3295, 0, 0.8178], ["Zn", "2a", 0, 0, 0], ["Zn", "4i", 0.3334, 0, 0.5082]], "relaxed_in": "r²SCAN", "starting_structure": "a calculated one from the Alexandria database"}, "values": {"filled_shells": {"Ti 3d": {"electrons_per_atom": 3.0, "centre_eV": -2.1, "lower_mark_eV": -4.9, "upper_mark_eV": -0.3}, "Ir 5d": {"electrons_per_atom": 8.0, "centre_eV": -3.56, "lower_mark_eV": -4.8, "upper_mark_eV": -2.2}, "Zn 3d": {"electrons_per_atom": 9.9, "centre_eV": -7.54, "lower_mark_eV": -7.9, "upper_mark_eV": -7.0}}, "states_at_the_fermi_level_per_eV_per_atom": 0.73, "mean_states_per_eV_per_atom_in_ranges_from_the_fermi_level": {"−1.5 to 0 eV": 0.65, "−0.3 to 0 eV": 0.68, "0 to 0.3 eV": 0.85, "0 to 1.5 eV": 1.03}, "shares_at_the_fermi_level_percent": {"Ti 3d": 71, "Ir 5d": 8, "Zn 3d": 1, "the rest": 20}, "states_at_the_fermi_level_per_eV_per_atom_of_its_element": {"Ti 3d": 1.17, "Ir 5d": 0.26, "Zn 3d": 0.021}}, "ground_state": {"method": "r²SCAN", "program": "our DFT code", "energy_above_hull_meV_per_atom": 82, "magnetic_order": "none"}, "notes_on_the_results": {"notes": ["Within 1.5 eV of the Fermi level the density of states, per eV and atom and averaged over about 0.1 eV, is highest (1.57) at the upper end of that range. Within 1.5 eV of the Fermi level it is lowest (0.51) at the lower end of that range."]}, "run_times": {"this_property": ["Our DFT code, r²SCAN single point with density of states (9 atoms, 400 k-points, 2,592-point k-mesh for the density of states): 34 s on 16 vCPUs (AMD EPYC)."]}}